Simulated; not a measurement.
{"step": "CCHC* → CHC* + C*", "face": "Rh(111)", "about": "Part of a network of reactions for the thermal atomic layer deposition of Rh on itself. The slab was cut from the crystal at rev-vdW-DF2's lattice (a = 3.811 Å), and is 6.6 Å thick, with its lowest 50% of atoms held. In rev-vdW-DF2's tests of this slab with Cl, CO and an adatom, a finer k-mesh than the energies' moved an energy of adsorption by up to 0.01 eV (0.6%), a wider cell (where the site was the same) by 0.04 eV (2.1%), and more held layers by 0.06 eV (3.0%), where the percentages are of those energies' mean size. The clean slab has no moment in rev-vdW-DF2, but r²SCAN+rVV10 has a magnetic state that is 3 meV an atom lower, which isn't used.", "method": "Plane-wave PAW DFT in our DFT code. rev-vdW-DF2 made the structures and vibrations, from starts that learned potentials proposed, and r²SCAN+rVV10, optB88-vdW and RPBE are single points on those structures. optB88-vdW is close kin to rev-vdW-DF2, so their agreement shows little, and RPBE has no dispersion, so it binds large fragments too weakly. A star marks what is adsorbed. Each fragment is alone in its cell on a clean face, where a film that grows is crowded and rough. Energies are electronic, with no zero-point energy unless they say so. The slab is Rh64, with its lowest 32 atoms held, in a cell of 1.01 nm² by 22.5 Å, with a dipole correction. Its k-mesh is 2×2 shifted for structures and 3×3 shifted for energies, which are extrapolated from a Gaussian smearing of 0.2 eV. Each energy had a search for lower electronic states. rev-vdW-DF2's also tested for a magnet, and the other methods have spin only where it found one. Wavenumbers are with the slab held still, so by the reduced mass the stretch of a bond to one of its atoms is too low, by up to about half where that atom is much the lighter. Reactants and products are each at their lowest found, and apart, from runs that aren't among those timed here. Atoms count as bonded within 1.22 times the sum of their covalent radii plus 0.1 Å, and hollows of different stacking aren't told apart.", "search": "The learned potential PET-MAD began 18 scans and 40 guesses with the bonds half made, and refined the lowest, which it also tried at 24 other places. Another learned potential climbed from 32 copies of the lowest tops. DFT tried 2 of the lowest paths, and a lower one may exist. Moves between sites and conformers are taken to be faster than the step. One calculator jumped between all these structures, which is the likely cause of any warning on its trajectory's energy.", "known_errors": ["Against 15 barriers of small molecules on Ru, Rh, Ir and NiAl, derived from measurements (three are those of functionals that match molecular beams, one of them RPBE), the mean absolute error was 0.41 eV (46% of the mean size) in rev-vdW-DF2, 0.50 (55%) in r²SCAN+rVV10, 0.35 (39%) in optB88-vdW and 0.16 (18%) in RPBE. On average rev-vdW-DF2 put the 7 from the gas 0.56 eV (77%) too low, the 5 splittings on the surface 0.29 eV (31%) too low and the 3 recombinations 0.28 eV (22%) too high. In rev-vdW-DF2, 29 differences between them of over 0.2 eV (0.87 on average) were 58% off, and 86% had the right sign. So rev-vdW-DF2 missed our pass mark (0.2 eV and 25%, with differences under 50% off and 85% right in sign). RPBE met it. Trends between faces are barely tested. No measured case had a halogen, a precursor or a large ligand, or was on Mo or a silicide.", "A random 162 steps were searched again on PET-MAD alone, about three times as hard and from another seed. In rev-vdW-DF2 its top was over 0.1 eV lower (about 14% of a typical barrier) in 24, and that much higher in 11. Only 10 of the lower ones were converged saddles that lead to the products, and those were at most 0.5 eV lower.", "As a test of the program alone, VASP made r²SCAN+rVV10 single points on the same structures for 1099 steps of smaller fragments without spin. Its barriers differed from our DFT code's by a mean 0.004 eV (0.6% of their mean size), and by at most 0.03."], "outcome": "The top is a saddle that was converged on DFT's forces, with a negative curvature along its mode. DFT relaxations from its two sides gave the structures before and after it. Those could stop at 0.05 eV/Å, so either may be a shelf and no true minimum.", "top_above_the_reactants_eV": {"rev-vdW-DF2": 1.13, "r²SCAN+rVV10": 1.13, "optB88-vdW": 1.13, "RPBE": 1.18, "range": "0.05 eV, 4% of their mean size (0.00 eV without RPBE)"}, "reaction_energy_eV": {"rev-vdW-DF2": -0.02, "r²SCAN+rVV10": -0.18, "optB88-vdW": 0.04, "RPBE": 0.07, "range": "0.25 eV, of values near zero (0.22 eV without RPBE)", "signs": "differ"}, "rates": {"about": "By transition-state theory, at kT/h over the highest in free energy of the top and the two sides, with no tunnelling, diffusion or count of equivalent paths. Where two fragments meet, a constant is per site, and is to be multiplied by both coverages. The adsorbate's atoms vibrate harmonically on a rigid slab, with imaginary modes and those under 50 cm⁻¹ raised to that, which understates the entropy of what is loosely bound.", "°C": [200, 300, 400], "forward": {"rev-vdW-DF2_zero_point_change_to_the_top_eV": -0.09, "rev-vdW-DF2_prefactor_over_the_top_at_300_°C_per_s": "2.1e+13", "log10_rate_constant_per_s": {"rev-vdW-DF2": [2.1, 4.2, 5.6], "r²SCAN+rVV10": [2.2, 4.2, 5.6], "optB88-vdW": [2.2, 4.2, 5.6], "RPBE": [1.6, 3.7, 5.2], "range": [0.6, 0.5, 0.4], "range_without_RPBE": [0.1, 0.0, 0.0]}}, "backward": {"rev-vdW-DF2_zero_point_change_to_the_top_eV": -0.03, "rev-vdW-DF2_prefactor_over_the_top_at_300_°C_per_s": "9.2e+12", "log10_rate_constant_per_s": {"rev-vdW-DF2": [0.9, 3.1, 4.6], "r²SCAN+rVV10": [-0.7, 1.7, 3.4], "optB88-vdW": [1.6, 3.6, 5.0], "RPBE": [1.4, 3.4, 4.9], "range": [2.3, 1.9, 1.6], "range_without_RPBE": [2.3, 1.9, 1.6]}}}, "in_rev-vdW-DF2": {"apart": {"CCHC*": "C to 3 Rh (×2); C to 1 Rh", "C*": "C to 3 Rh", "CHC*": "C to 3 Rh (×2)"}, "along_the_path": {"before": {"eV_against_the_top_on_the_structures_mesh": -1.13, "parting_C2–C4_Å": 1.46, "bonded": "C to 3 Rh (×2); C to 1 Rh"}, "top": {"eV_against_the_top_on_the_structures_mesh": 0.0, "parting_C2–C4_Å": 2.15, "bonded": "C to 3 Rh (×2); C to 1 Rh"}, "after": {"eV_against_the_top_on_the_structures_mesh": -0.78, "parting_C2–C4_Å": 3.25, "bonded": "C to 3 Rh (×2); C to 2 Rh"}}, "at_the_top": {"bonds_to_the_slab_Å": {"C1–Rh(s)": [1.98, 2.02, 2.17], "C2–Rh(s)": [2.08], "C4–Rh(s)": [1.89, 1.9, 2.0]}, "own_bonds_Å": {"C1–C2": 1.34, "C2–H3": 1.08}, "bader_charge_e": -0.67, "bader_charges_e": {"C1": -0.28, "C2": -0.17, "H3": 0.15, "C4": -0.38}, "work_function_eV": {"clean": 5.43, "with_it": 5.15}, "d_band_centre_of_the_bonded_atoms_when_clean_eV": -1.77, "largest_move_of_a_slab_atom_Å": 0.12, "wavenumbers_cm-1": "332i 230 317 376 386 452 480 542 584 853 1363 3193", "structure_Å": "C1 0.00 0.00 1.35; C2 -1.00 -0.54 2.06; H3 -1.30 -0.90 3.03; C4 -2.88 -0.05 1.13; Rh(s) -1.45 -0.99 0.07; Rh(s) -0.08 1.50 0.07; Rh(s) 1.28 -0.92 0.10; Rh(s) -2.81 1.51 0.08; Rh(s) -4.21 -0.94 0.10"}}, "run_times": ["a search for a fragment's poses with the learned potential PET-MAD (68 atoms): 337 s on 16 vCPUs (AMD EPYC).", "a search for a step's saddles with the learned potential PET-MAD (68 atoms): 717 s on 16 vCPUs (AMD EPYC).", "rev-vdW-DF2 search for a saddle and its ends in our DFT code, with the learned potential PET-MAD choosing the steps (68 atoms): 548 s on 16 vCPUs (AMD EPYC).", "rev-vdW-DF2 relaxation of a slab in our DFT code (64 atoms): 27 s on 16 vCPUs (AMD EPYC).", "rev-vdW-DF2 single point on a slab in our DFT code, with a search for lower electronic states, 3 runs (64 to 68 atoms): 21 to 316 s each on 16 vCPUs (AMD EPYC).", "r²SCAN+rVV10 single point on a slab in our DFT code, with a search for lower electronic states, 2 runs (64 to 68 atoms): 103 to 137 s each on 16 vCPUs (AMD EPYC).", "optB88-vdW single point on a slab in our DFT code, with a search for lower electronic states, 2 runs (64 to 68 atoms): 43 to 73 s each on 16 vCPUs (AMD EPYC).", "RPBE single point on a slab in our DFT code, with a search for lower electronic states, 2 runs (64 to 68 atoms): 26 to 54 s each on 16 vCPUs (AMD EPYC).", "searches for saddles and their ends with a learned potential, and not DFT (68 atoms): 28 s on one shared H100.", "rev-vdW-DF2 force constants of an adsorbate by finite differences in our DFT code (68 atoms): 379 s on 16 vCPUs (AMD EPYC)."]}